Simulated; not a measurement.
{"formula": "Mg4SnN4", "space_group": "P-1", "property": "refractive index and optical absorption", "method": {"name": "r²SCAN by independent particles, moved to HSE06's gap, without excitons, local fields, phonons or spin–orbit coupling", "program": "dft", "known_error": "In our tests on 54 crystals with direct gaps over 1.2 eV, it missed the refractive index measured below the gap by 3% on average, while Abbe numbers were about a quarter too high, and absorption near the edge was often only half the measured."}, "notes": ["The onsets share the error of HSE06's gap. In our tests on 150 semiconductors to which it gave 1 to 4 eV, HSE06 missed the measured gap by 0.3 eV on average, and was up to about 1 eV too narrow in ionic ones.", "The remaining notes are on the crystal's structure and ground state.", "The gap in r²SCAN is typically 20 to 30% too narrow, by our tests."], "values": {"refractive_index_at_long_wavelengths": 2.3, "electronic_permittivity": 5.27, "refractive_index_at_589_nm": 2.52, "refractive_index_at_589_nm_by_polarisation": {"at 22° from b": 2.45, "at 36° from a": 2.47, "at 38° from c": 2.63}, "birefringence_at_long_wavelengths": 0.108, "birefringence_at_589_nm": 0.175, "abbe_number": null, "onset_of_direct_absorption_at_1_per_μm_eV": 1.82, "onset_above_band_gap_eV": 0.08, "onset_of_direct_absorption_at_10_per_μm_eV": 3.22, "direct_absorption_at_589_nm_per_μm": 3.3, "efficiency_of_an_ideal_solar_cell_0.5_μm_thick_by_direct_absorption_percent": 25.4}, "structure": {"cell": {"a": 5.537, "b": 5.578, "c": 8.358, "alpha": 70.9, "beta": 83.19, "gamma": 68.42}, "sites": [["Mg", "2i", 0.2235, 0.3318, 0.2826], ["Mg", "2i", 0.2361, 0.5594, 0.9271], ["Mg", "2i", 0.2396, 0.989, 0.0808], ["Mg", "2i", 0.2525, 0.7436, 0.5012], ["Sn", "2i", 0.229, 0.1166, 0.7173], ["N", "2i", 0.0024, 0.0922, 0.3038], ["N", "2i", 0.0074, 0.3116, 0.8849], ["N", "2i", 0.3457, 0.3399, 0.5016], ["N", "2i", 0.4973, 0.8, 0.8975]], "relaxed_in": "r²SCAN", "starting_structure": "a calculated one from the Alexandria database"}, "ground_state": {"method": "r²SCAN", "program": "dft", "energy_above_hull_meV_per_atom": 61, "magnetic_order": "none"}, "notes_on_the_results": {"notes": ["Every transition is moved up by 0.57 eV, which makes the least direct gap 1.74 eV, as in HSE06. That is also its band gap.", "The transition across r²SCAN's least direct gap, at Γ, is allowed: its Kane energy 2|p|²/m is 1.66 eV, as a mean over polarisations. Another strong transition lies only 0.09 eV higher, and isn't counted.", "Some polarisation reaches 1 per μm at 1.75 eV, and at 2.14 eV all of them do, a spread of 0.39 eV. The first polarisation lies at 33° from a and the last at 21° from c, 90° apart.", "Up to 9 eV, the mean ε₂, smoothed by 0.1 eV, has a peak of 5.8 at 7.1 eV.", "Light of 589 nm lies above the direct gap, so the index there is the real part of a complex one, which we haven't tested and which can change fast with the wavelength. The mean index doesn't rise from 656 nm to 486, where it is 2.53 and 2.47, so it has no Abbe number.", "Sunlight (AM1.5G) offers 21.4 mA/cm² above the band gap of 1.74 eV, of which a film 500 nm thick on a mirror, with no reflection at its front, absorbs 19.2. With only the radiative loss of a perfect absorber with that gap, a film's efficiency would be 25.4%."]}, "run_times": {"this_property": ["HSE06 single point with band energies (18 atoms, 75 k-points, bands at 7 k-points): 35 s on 16 vCPUs (AMD EPYC).", "r²SCAN single point with independent-particle optics (18 atoms, 75 k-points, 125 bands, k·p interpolation between the k-points): 78 s on 4 vCPUs (AMD EPYC).", "r²SCAN single point with independent-particle optics (18 atoms, 75 k-points, 1 k-point for the optics, 23 empty bands): 10 s on 16 vCPUs (AMD EPYC).", "Together these used 17 vCPU-minutes."]}}